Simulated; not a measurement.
{"material": "amorphous As₄₅Ge₂₁Se₃₄", "family": "selector and phase-change alloys", "design": {"base": "As", "second": "Se", "second_percent": 34, "third": "Ge", "third_percent": 21, "fourth": null, "fourth_percent": 0}, "nominal_atomic_percent": {"As": 45.0, "Ge": 21.0, "Se": 34.0}, "method": "One cell of this glass, which learned potentials quenched from the melt and DFT then relaxed. One cell's values scatter about the glass's. The melts were cooled under a load, which was chosen to bring six trial glasses near their measured densities. So fast a quench leaves more disorder than a real glass has, and the composition may really crystallise or unmix. VASP then calculated the cells in r²SCAN+rVV10 at one k-point, without spin. A cell counts as relaxed if no force is over 0.15 eV/Å. A learned potential proposes how the ions follow a strain or a field, and directions in which it slides are pinned. That can leave one cell's modulus a fifth too high. The moduli are Voigt's averages, an upper bound. Neighbours are counted within 0.4 Å of the sum of their covalent radii but not across four-membered rings, and their means are over the atoms. The mean bond length averages each kind of bond's median. The formation energy is from the elements' crystals and molecules, whose runs had their own cutoff and k-meshes, with no correction. The electrons' responses are plain r²SCAN's. The spectrum is of independent electrons on a finer mesh, with the empty bands raised by HSE06's shift. Tauc's line is fitted where α is 100,000 to 400,000 per cm. The index is at 1550 nm, from that spectrum alone. The index leaves out the defects' absorption, below the Tauc gap or under 0.25 eV in r²SCAN. A nearly gapless cell's index can be a fifth from the others'.", "check_against_measurements": {"summary": "Against measurements on chalcogenide films and glasses, this method's mean error, and its root-mean-square error in a change, were: density 3% low and 4% (32 cases, and 1 with no value); Young's modulus 14% low and 20% (32 cases); index 7% high and 11% (18 cases); dielectric constant κ 4% high and 24% (8 cases, and 2 with no value); Tauc gap 22% low and 29% (27 cases). Over amorphous materials of all sorts, they were 1% high and 2% for 50 bond lengths, and 1% high and 13% for 53 coordination numbers. Between like materials the Tauc gap did no better than predicting no change. There were too few cases to judge dielectric constant κ. No formation energy or thermal conductivity was compared.", "properties": {"density": {"bar": "met", "least_change_taken_as_resolved": "10%"}, "Young's modulus": {"bar": "missed, with an error in a change of 20%, against a bar of 13% and 44% for predicting no change", "least_change_taken_as_resolved": "22%"}, "refractive index": {"bar": "missed, with an error in a change of 11%, against a bar of 3.5% and 22% for predicting no change", "least_change_taken_as_resolved": "13%"}, "mean bond length": {"bar": "missed, with an error in a change of 2.7% among films, against a bar of 2% and 22% for predicting no change", "least_change_taken_as_resolved": "4%"}, "mean coordination number": {"bar": "missed, with an error in a change of 13% (15% among films), against a bar of 10% and 69% for predicting no change", "least_change_taken_as_resolved": "17%"}}, "failed": {"Tauc gap, between like materials": "an error in a change of 29%, against a bar of 9% and 24% for predicting no change"}}, "atoms_in_the_cell": {"As": 46, "Ge": 21, "Se": 35}, "density_g_per_cm3": 4.648, "youngs_modulus_gpa": 26.829, "mean_coordination": 2.882, "mean_bond_length_angstrom": 2.446, "formation_energy_ev_per_atom": -0.029, "static_dielectric_constant": 13.312, "refractive_index": 3.334, "tauc_gap_ev": 1.011, "bulk_modulus_gpa": 19.255, "shear_modulus_gpa": 10.581, "electronic_dielectric_constant": 10.004, "hse06_gap_between_levels_at_gamma_ev": 1.003, "failures": [], "structure_from_the_learned_potential": {"cubic_cell_side_angstrom": 13.974, "positions_angstrom": {"As": [[9.74, 12.215, 10.288], [4.762, 10.762, 3.818], [1.967, 1.426, 10.213], [7.677, 12.753, 5.73], [13.22, 1.69, 5.462], [12.939, 2.565, 12.678], [4.325, 2.467, 12.346], [4.064, 5.112, 0.476], [1.48, 1.489, 1.222], [4.474, 9.529, 5.919], [1.99, 6.812, 5.36], [2.116, 8.315, 1.765], [1.498, 13.469, 11.726], [3.606, 1.941, 7.062], [2.404, 5.882, 2.146], [12.454, 4.78, 7.256], [3.274, 11.832, 11.263], [7.514, 1.0, 2.827], [6.768, 8.821, 6.565], [11.098, 9.305, 12.728], [11.584, 5.834, 3.585], [4.527, 3.488, 4.204], [13.524, 4.247, 9.477], [2.459, 7.591, 7.632], [0.88, 3.141, 4.282], [2.272, 0.083, 8.085], [11.53, 8.019, 10.652], [12.761, 12.332, 13.59], [1.994, 3.561, 7.936], [2.846, 1.755, 4.722], [12.396, 7.254, 7.458], [0.327, 7.6, 8.977], [13.078, 6.544, 12.001], [8.742, 9.079, 13.394], [4.003, 3.056, 1.841], [11.936, 4.419, 11.475], [0.623, 13.762, 6.259], [12.418, 7.666, 0.111], [0.428, 10.319, 5.937], [6.049, 6.334, 1.212], [0.901, 4.744, 6.111], [7.963, 13.886, 10.09], [1.003, 3.362, 13.543], [3.052, 8.397, 13.414], [2.522, 10.843, 13.416], [5.435, 8.62, 0.242]], "Ge": [[6.267, 1.808, 4.756], [2.921, 0.605, 13.428], [10.7, 6.339, 1.248], [3.369, 13.042, 3.142], [9.786, 3.352, 5.46], [10.096, 2.651, 1.225], [12.52, 0.67, 3.28], [5.428, 6.253, 10.532], [7.213, 11.099, 3.971], [3.303, 5.494, 8.566], [13.756, 7.952, 5.535], [7.353, 11.0, 7.516], [9.902, 12.836, 1.848], [5.724, 1.399, 1.214], [12.634, 12.795, 7.397], [0.481, 10.013, 8.436], [7.993, 7.446, 11.68], [10.731, 1.913, 8.904], [13.964, 13.514, 1.483], [4.442, 8.75, 2.459], [3.859, 11.631, 7.409]], "Se": [[9.59, 5.826, 4.908], [5.732, 11.813, 8.992], [4.563, 13.248, 0.715], [8.278, 3.234, 2.674], [4.392, 1.392, 10.219], [11.547, 11.182, 1.395], [2.742, 10.286, 9.378], [8.223, 9.094, 4.681], [7.795, 11.692, 1.747], [6.548, 1.848, 13.038], [13.086, 1.923, 9.193], [12.343, 8.138, 3.63], [13.144, 11.712, 9.481], [7.951, 12.326, 11.909], [9.618, 6.711, 10.126], [10.378, 13.784, 3.952], [9.861, 4.575, 13.792], [5.467, 13.674, 5.713], [12.159, 2.843, 2.306], [9.522, 1.639, 10.916], [9.329, 10.454, 8.721], [0.373, 5.225, 1.016], [12.129, 11.051, 5.857], [7.558, 2.776, 6.434], [8.922, 7.926, 1.508], [1.254, 11.869, 2.668], [10.02, 3.998, 8.035], [6.15, 8.506, 10.548], [5.656, 5.315, 8.361], [3.128, 5.824, 10.92], [5.425, 6.872, 3.524], [6.893, 5.35, 12.156], [9.808, 0.544, 0.106], [0.161, 10.411, 13.031], [10.535, 0.026, 7.421]]}}, "structure_relaxed_by_dft": {"cubic_cell_side_angstrom": 14.033, "positions_angstrom": {"As": [[9.743, 12.232, 10.382], [4.8, 10.837, 3.85], [2.018, 1.44, 10.283], [7.759, 12.804, 5.736], [13.277, 1.603, 5.509], [13.067, 2.581, 12.679], [4.347, 2.561, 12.352], [4.016, 5.105, 0.477], [1.486, 1.573, 1.196], [4.488, 9.568, 5.913], [1.935, 6.836, 5.338], [2.099, 8.365, 1.827], [1.515, 13.548, 11.794], [3.637, 1.908, 7.108], [2.366, 5.92, 2.18], [12.523, 4.764, 7.261], [3.288, 11.871, 11.305], [7.55, 0.994, 2.842], [6.796, 8.867, 6.58], [11.185, 9.318, 12.789], [11.632, 5.874, 3.573], [4.494, 3.426, 4.242], [13.586, 4.295, 9.53], [2.408, 7.599, 7.601], [0.884, 3.055, 4.33], [2.31, 0.069, 8.134], [11.598, 8.091, 10.685], [12.845, 12.355, 13.679], [2.041, 3.568, 7.956], [2.844, 1.675, 4.787], [12.418, 7.231, 7.5], [0.295, 7.587, 9.007], [13.166, 6.546, 12.017], [8.846, 9.156, 13.435], [4.04, 3.059, 1.856], [11.991, 4.438, 11.48], [0.619, 13.733, 6.333], [12.494, 7.652, 0.086], [0.412, 10.346, 6.024], [5.999, 6.346, 1.214], [0.932, 4.72, 6.129], [8.018, 13.942, 10.103], [1.02, 3.449, 13.582], [3.018, 8.447, 13.538], [2.548, 10.914, 13.494], [5.429, 8.635, 0.239]], "Ge": [[6.3, 1.798, 4.774], [2.954, 0.677, 13.474], [10.734, 6.364, 1.228], [3.486, 13.146, 3.076], [9.836, 3.287, 5.473], [10.2, 2.657, 1.273], [12.605, 0.612, 3.297], [5.434, 6.349, 10.599], [7.26, 11.157, 3.98], [3.303, 5.532, 8.605], [13.734, 7.99, 5.555], [7.358, 11.065, 7.519], [9.969, 12.888, 1.847], [5.793, 1.426, 1.187], [12.671, 12.826, 7.484], [0.441, 10.024, 8.536], [8.044, 7.54, 11.722], [10.822, 1.906, 8.924], [0.033, 13.596, 1.471], [4.451, 8.805, 2.485], [3.801, 11.632, 7.397]], "Se": [[9.654, 5.778, 4.92], [5.692, 11.905, 8.95], [4.632, 13.348, 0.596], [8.335, 3.239, 2.664], [4.449, 1.36, 10.286], [11.601, 11.21, 1.43], [2.722, 10.277, 9.461], [8.233, 9.122, 4.689], [7.834, 11.784, 1.745], [6.591, 1.978, 13.074], [13.173, 1.936, 9.187], [12.24, 8.238, 3.719], [13.173, 11.739, 9.582], [7.91, 12.414, 11.945], [9.704, 6.723, 10.238], [10.435, 13.831, 3.957], [10.013, 4.537, 13.836], [5.54, 13.73, 5.752], [12.255, 2.843, 2.39], [9.502, 1.72, 10.89], [9.288, 10.471, 8.804], [0.312, 5.328, 1.062], [12.158, 11.085, 5.932], [7.555, 2.836, 6.444], [8.959, 7.984, 1.475], [1.347, 11.995, 2.692], [10.082, 3.979, 8.02], [6.175, 8.603, 10.585], [5.656, 5.337, 8.438], [3.114, 5.938, 10.954], [5.369, 6.9, 3.562], [6.906, 5.464, 12.238], [9.923, 0.546, 0.122], [0.21, 10.449, 13.078], [10.589, 0.012, 7.462]]}}, "run_times": ["melt and quench on a learned NEP in LAMMPS, and an anneal on PET-MAD-S 1.6, 6 runs (98 to 102 atoms): 953 to 1,669 s each on 4 vCPUs (AMD EPYC).", "r²SCAN+rVV10 relaxation in VASP, 6 runs (98 to 102 atoms): 253 to 1,745 s each on 16 vCPUs (AMD EPYC, Intel Xeon).", "r²SCAN response to a field in VASP, 4 runs (98 to 102 atoms): 1,052 to 3,613 s each on 16 vCPUs (AMD EPYC, Intel Xeon).", "r²SCAN+rVV10 force constants in VASP, 4 runs (98 to 102 atoms): 574 to 1,195 s each on 16 vCPUs (AMD EPYC).", "r²SCAN+rVV10 elastic constants in VASP, 6 runs (98 to 102 atoms): 591 to 1,058 s each on 16 vCPUs (AMD EPYC, Intel Xeon).", "HSE06 levels in VASP, 4 runs (98 to 102 atoms): 120 to 205 s each on 16 vCPUs (AMD EPYC, Intel Xeon).", "r²SCAN optical spectrum in VASP, 4 runs (98 to 102 atoms): 433 to 721 s each on 16 vCPUs (AMD EPYC, Intel Xeon)."]}